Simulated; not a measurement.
{"formula": "Y2O3", "space_group": "Ia-3", "property": "point defect", "of": {"defect": "Na on Y's site", "site": ["Y", "8a", 0, 0, 0]}, "method": {"name": "r²SCAN supercell at one k-point, searched from several starting structures in PBEsol, corrected for its size, and set against HSE06's band edges, with the energies of the states that are stable or nearly so from a larger supercell of 160 atoms", "program": "VASP 6.6.1, with our DFT code for the band edges and the permittivity, and pydefect 0.10.1 for the correction", "known_error": "This sort of defect wasn't checked systematically, but donors' levels deeper than 0.1 eV were 0.4 eV from measured ones on average, and anion vacancies' 0.6 eV, and localised holes were up to 0.8 eV too deep; formation energies were 0.5 eV off for Schottky and Frenkel pairs, nearly all in halides, and a like calculation of neutral oxygen vacancies was 0.8 eV off; those tests had no larger supercell."}, "notes": ["The remaining notes are on the crystal's structure and ground state.", "The gap in r²SCAN is typically 20 to 30% too narrow, by our tests."], "caution": "Some of these results are doubtful; see the notes after them.", "structure": {"cell": {"a": 10.61}, "sites": [["Y", "8a", 0, 0, 0], ["Y", "24d", 0.2826, 0, 0.25], ["O", "48e", 0.0983, 0.1408, 0.6299]], "relaxed_in": "r²SCAN", "starting_structure": "a measured one from the Crystallography Open Database"}, "values": {"host_band_gap_eV": 5.65, "stable_charges": [0, -1, -2], "further_charges_may_be_stable": true, "transition_levels": [{"charges": "0/-1", "above_valence_band_eV": null, "below_conduction_band_eV": null}, {"charges": "-1/-2", "above_valence_band_eV": 1.52, "below_conduction_band_eV": 4.13, "kind": "hole localised at the defect"}], "formation_energy_with_fermi_level_at_valence_band_top_eV": {"0": 4.17, "-1": 4.56, "-2": 6.07}, "formation_energy_with_fermi_level_in_mid_gap_eV": 0.42, "growth_for_these_energies": {"favours_the_defect": "most", "chemical_potentials_from_elements_at_0_K_eV": {"Na": -1.98, "Y": -8.03}, "in_equilibrium_with": ["O₂ gas at 1000 K and 1 bar", "solid NaYO₂ from the Materials Project"]}, "unpaired_electrons": {"0": 0, "-1": 1, "-2": 0}, "capture_of_a_carrier": {"charge_before": -1, "captures": "electron", "zero_phonon_line_eV": 4.14, "relaxation_energy_eV": 1.11, "mean_phonon_energy_meV": 49, "huang_rhys_factor": 22.8, "classical_barrier_to_nonradiative_capture_eV": 2.05, "emission_peak_if_radiative_eV": 3.02, "emission_width_at_300_K_eV": 0.64}}, "ground_state": {"method": "r²SCAN", "program": "our DFT code", "energy_above_hull_meV_per_atom": 0, "magnetic_order": "none"}, "notes_on_the_results": {"notes": ["Charges from +4 to −2 were calculated, in a supercell of 80 atoms whose images lie 10.6 Å apart. There, at one mean-value k-point, away from Γ, VASP relaxed 81 defect structures with PBEsol, and then, with r²SCAN, the best at each charge that the defect held. A relaxation stops, often at its first step in the second functional, once it is predicted to gain under 4 meV more in the first or 8 meV in the second, and that gain is counted. One that runs out of steps may have up to 50 meV left. The size correction (after Kumagai and Oba) uses a static permittivity of 12.8. Each of two sites of Y had its own search through the charges. The numbers here are for the site Y1, on which the defect costs least in PBEsol at a charge of −2.", "Aligned by the mean electrostatic potential, HSE06's valence-band top lies 0.74 eV below r²SCAN's, and its conduction-band bottom 0.24 eV above r²SCAN's, whose gap is 4.67 eV with the supercell's settings. Unless it is said below, a deep level stays put while those edges move, so its depth changes by that edge's shift.", "With r²SCAN, VASP also relaxed the states that are stable or nearly so in a larger supercell, of 160 atoms whose images lie 15.0 Å apart, and corrected them likewise. That changed their energies by +0.01 eV at 0, −0.01 eV at −1 with the hole trapped and 0.00 eV at −2. The results include those changes, while the structures, the relaxation that follows a capture and any other state's energy are the first cell's. Counting from the valence-band top, the first cell alone gave (0/−1) unsettled at 0.40 eV; (−1/−2) at 1.52 eV.", "The level (0/−1) isn't settled, since if the localised hole comes out too deep, it comes out too near the valence band. The crossing (0/−2) doesn't depend on that, and lies 0.95 eV above the valence-band top. At the level (−1/−2) the hole is localised on a single O (one with 1 Na and 3 Y neighbours). Its energy is taken from the orbital that it empties, in the distorted cell with that orbital filled, since r²SCAN would spread it out, and moves with the valence-band top from r²SCAN to HSE06.", "At a charge of −2, it has 6 O at 2.44 to 2.48 Å, where Y had 6 O at 2.28 Å. At a charge of 0, it has 6 O at 2.19 to 2.53 Å, where Y had 6 O at 2.28 Å, and lies 0.4 Å off the site, and two O have formed a bond of 1.55 Å. At a charge of −1 the defect has the localised hole. 71% of its orbital is on one O, with 6% on another O nearby. The first O's 3 bonds to Y, of 2.17 to 2.27 Å, lengthen by between 0.11 and 0.15 Å, and its bond to Na, of 2.47 Å, lengthens by 0.09 Å.", "At a charge of −1 the defect can capture an electron from the conduction-band bottom, which frees 4.14 eV. The atoms then move, by 2.3 amu^½ Å in mass-weighted distance, and give 1.11 eV to phonons, so the emission peaks at 3.02 eV. Of that relaxation, 0.34 eV is the correction for the cell's size, mostly for the ions' polarisation beyond it. The motion and its forces are only those within the cell. By the forces that set off that motion, the phonons' mean energy is 49 meV, and so the Huang–Rhys factor is 23. That makes the band 0.55 eV wide at half its height in the cold, and 0.64 eV at 300 K. The two states' parabolas cross 2.0 eV up, which is the classical barrier to capture without light. Any error in HSE06's gap passes into these energies. Stiff modes rule the phonons' mean energy, so the Huang–Rhys factor is a lower bound. The electron is taken from its band's edge, though by this method it first traps itself in this crystal, by perhaps 0.41 eV, which would lower the zero-phonon line by as much. In our tests in GaN, this method's emission peaks were 0.15 to 0.9 eV too low.", "At a charge of +1, r²SCAN's own state would be stable. It is left out, since this method can't put a further hole's energy on the same footing as the trapped first one's, so the defect may well turn positive.", "The levels on the other site are only for information, and are from r²SCAN's energies in the first supercell, counted from HSE06's valence-band top. On Y2 it costs 0.09 eV more in mid-gap, and has (0/−1) unsettled at 0.92 eV; (−1/−2) at 1.60 eV.", "These further numbers aren't settled. A state at a charge of +1 isn't counted, since this method can't put a further, loosely held hole on the same footing as the trapped first one. If it is counted, then by r²SCAN's own states, at +4, +3, +2, +1, 0, −1 and −2, without the trapped one, (+1/−2) lies 0.95 eV above the valence-band top.", "By this method a hole also traps itself in the perfect crystal, by 0.51 eV, so no more than the rest of its depth binds it to the defect.", "These numbers aren't settled, and are only for information. Counted from the valence-band top, the runs put the level (0/−1) at 0.39 eV.", "O₂ is taken as no richer than at 1000 K and 1 bar, and all else is at 0 K. With the Fermi level less than 2.62 eV below the conduction-band bottom its energy is below zero, so it would form until it had pushed the Fermi level back.", "This Na has no valence electron left to give once the defect's charge is −2, so at 0 the further holes are on the host's atoms. Only the nearest neighbours are listed, so longer bonds may be left out. An element's sites are numbered in the order in which the structure lists them. HSE06 often makes so wide a gap too narrow, by a few tenths of an eV or, in the widest, by over 2 eV, so levels may lie further from one edge or both than is given, and one just inside the true gap may be missed. The edges' error also passes into the formation energies of charged states, and of those with a shallow or localised carrier.", "This defect has no settled list of stable charges in HSE06 or DD-RSH-CAM, so the functionals aren't compared on those, or on whether it has donor or acceptor levels. The one level that can be compared is (−1/−2): r²SCAN, HSE06 and DD-RSH-CAM put it 27%, 20% and 35% of the way up their gaps, and differ by 15% of the gap. Levels that aren't settled in r²SCAN, HSE06 or DD-RSH-CAM are left out of this comparison, and the functionals may differ more on those. These results aren't independent: each hybrid starts from r²SCAN's structures and spins and tries no other charge, and r²SCAN takes HSE06's band edges.", "Across a series of dopants on Y's site in this crystal, r²SCAN, HSE06 and DD-RSH-CAM mostly agree on the trend of the levels that all three give as values. Among 10 dopants, 11 pairs of those levels have the same charges and lie at least 5% of the gap apart in some functional, and all three put 9 of these pairs in the same order. That leaves out any level that one of them doesn't settle, on which they may agree less. On whether a dopant can turn positive, negative, both or neither anywhere in the gap, they agree for 6 of the 8 whose stable charges all three give.", "The remaining notes are on the crystal's structure and ground state.", "Only estimates put some other structures of this formula higher, so one may still be lower. They rest partly on a stored DFT result in ABINIT's r²SCAN, shifted by a fit to the scale of our DFT code's r²SCAN, and partly on structures that a learned potential relaxed, and DFT didn't."]}, "run_times": {"this_property": ["Our DFT code, r²SCAN single point (40 atoms, 3×3×3 k-mesh): 11 s on 4 vCPUs (Intel Xeon 6975P-C).", "Our DFT code, HSE06 single point with band energies (40 atoms, 2×2×2 k-mesh, bands at 2 k-points): 1.7 min on 16 vCPUs (AMD EPYC).", "Our DFT code, r²SCAN single point with band energies (40 atoms, 32 k-points, bands at 4 k-points): 79 s on 4 vCPUs (AMD EPYC 7R43).", "Our DFT code, r²SCAN DFPT Γ-point phonons, permittivity and Born charges with their ground state (40 atoms, 3×3×3 k-mesh, further k-points of its own for the field's response): 6 s on one H100 GPU.", "pydefect, finite-size charge corrections, 89 runs: 2 to 7 s each on 4 vCPUs, summing to 4.0 min.", "Its runs, timed or not, include those on the perfect crystal, and any on an element, but not those behind its hull of competing phases."]}}